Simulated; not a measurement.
{"formula": "La3AlSn3", "space_group": "C2/m", "property": "Bader charges", "method": {"name": "r²SCAN, with Bader's analysis of the density", "program": "our DFT code", "known_error": "In our tests on over 100 crystals, our DFT code's and VASP's mean charges of an element differed by 0.01 e in the median, and by about 0.3 e at most, in perchlorates, where our DFT code's match a calculation with all the electrons."}, "notes": ["Sites are numbered by element in the order of the structure's list, and are given only where an element's atoms differ by 0.05 e or more.", "A Bader charge is not an oxidation state: in a salt it's usually smaller, and in an alloy it also counts how the atoms share the space.", "Our own script averages the atoms' charges, and gives any maximum of the density on a bond between two like atoms of a non-metal or metalloid to those atoms.", "Electrons between the atoms, as in an electride, count as an atom's unless the density has a maximum there.", "The values leave out spin–orbit coupling."], "caution": "The crystal's structure or ground state is in some doubt; see the notes after the results.", "values": {"mean_charges_e": {"La": 1.29, "Al": 0.32, "Sn": -1.4}, "charges_of_unlike_sites_e": {"La1": 1.29, "La2": 1.32, "La3": 1.26, "Sn1": -1.41, "Sn2": -1.31, "Sn3": -1.46}, "mean_basin_volumes_Å3": {"La": 26.1, "Al": 19.2, "Sn": 36.6}}, "structure": {"cell": {"a": 12.01, "b": 4.692, "c": 15.531, "beta": 108.59}, "sites": [["La", "4i", 0.0148, 0, 0.3828], ["La", "4i", 0.1033, 0, 0.9215], ["La", "4i", 0.2346, 0, 0.2311], ["Al", "4i", 0.2739, 0, 0.6187], ["Sn", "4i", 0.3471, 0, 0.4553], ["Sn", "4i", 0.3793, 0, 0.9237], ["Sn", "4i", 0.4849, 0, 0.7686]], "relaxed_in": "r²SCAN", "starting_structure": "a calculated one from the Alexandria database"}, "ground_state": {"method": "r²SCAN", "program": "our DFT code", "energy_above_hull_meV_per_atom": 28, "magnetic_order": "ferromagnetic"}, "notes_on_the_results": {"notes": ["The remaining notes are on the crystal's structure and ground state.", "DFT often gives a metal weak moments that the real one lacks, so this one's may not be real."]}, "run_times": {"this_property": ["Our DFT code, r²SCAN single point with Bader charges (14 atoms, 288 k-points, spin-polarised): 2.4 min on 16 vCPUs (AMD EPYC)."]}}